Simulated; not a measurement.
{"formula": "CaPbSn2S4", "space_group": "P2/m", "property": "effective masses", "method": {"name": "r²SCAN+rVV10 without spin–orbit coupling or phonons, as the bare bands' conductivity masses, averaged over each edge's carriers at 300 K", "program": "The DFT code and BoltzTraP2 26.3.1", "known_error": "In our tests on two lead chalcogenides, of whose gaps spin–orbit coupling takes much, masses without it were about four times the measured ones or more."}, "notes": ["A carrier's mass is the harmonic mean over directions.", "The distance to the next band is the least at one k-point, among the states within 0.1 eV of the edge.", "Coordinates of k are in the reciprocal axes of the conventional cell.", "The remaining notes are on the crystal's structure and ground state.", "The ground state's two gaps alone don't show whether spin–orbit coupling has inverted the bands.", "Without spin–orbit coupling, the gap in r²SCAN+rVV10 of a compound of Pb, Bi or Po can be far wider than the real one, as it is in PbTe and Bi₂Te₃.", "With spin–orbit coupling a gap in r²SCAN+rVV10 is usually too narrow, unless the bands are inverted, so it needn't be nearer the real one than the gap without."], "caution": "Some of these results are doubtful; see the notes after them.", "structure": {"cell": {"a": 7.128, "b": 4.102, "c": 7.134, "beta": 109.32}, "sites": [["Ca", "1a", 0, 0, 0], ["Pb", "1f", 0, 0.5, 0.5], ["Sn", "1e", 0.5, 0.5, 0], ["Sn", "1g", 0.5, 0, 0.5], ["S", "2m", 0.2524, 0, 0.76], ["S", "2n", 0.2462, 0.5, 0.2397]], "relaxed_in": "r²SCAN+rVV10", "starting_structure": "a calculated one from the Alexandria database"}, "values": {"electron_mass_mₑ": 0.15, "electron_masses_by_direction_mₑ": {"along b": 0.087, "along [101]": 0.14, "along [10−1]": 0.63}, "electron_density_of_states_mass_mₑ": 0.2, "effective_density_of_conduction_states_at_300_K_per_cm3": 2.2e+18, "conduction_bottom_at": "zone-boundary point k = (0.5, 0.5, −0.5)", "distance_to_the_next_conduction_band_eV": 0.25, "hole_mass_mₑ": 0.087, "hole_masses_by_direction_mₑ": {"at 6° from [101]": 0.078, "across that direction": 0.093}, "hole_density_of_states_mass_mₑ": 0.084, "effective_density_of_valence_states_at_300_K_per_cm3": 6.1e+17, "valence_top_at": "Γ", "distance_to_the_next_valence_band_eV": 2.18}, "ground_state": {"method": "r²SCAN+rVV10", "program": "dft", "energy_above_hull_meV_per_atom": 76, "magnetic_order": "none"}, "notes_on_the_results": {"notes": ["Spin–orbit coupling, which is left out, takes much of HSE06's gap, so the real masses may be far from these, and even several times lighter.", "With spin–orbit coupling HSE06 leaves little or no gap, so the real crystal may be a semimetal without these band edges."]}, "run_times": {"this_property": ["r²SCAN+rVV10 single point with band energies, 6 runs (8 atoms, 120 k-points): from 9 s (bands at 78 k-points) to 16 s (bands at 320 k-points) on 16 vCPUs (Intel Xeon), summing to 72 s.", "BoltzTraP2, band interpolation and Boltzmann transport (8 atoms, 3 bands, 594 irreducible k-points): 20 s on 4 vCPUs (AMD EPYC).", "Together these used 21 vCPU-minutes."]}}